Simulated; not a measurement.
{"step": "Mo(CH3C(CH2)(CH3)N)((CH3)3CN)(N(CH3)2)2* → Mo((CH3)3CN)(N(CH3)2)2* + CH3C(CH2)(CH3)N*", "face": "hexagonal MoSi₂(10-11)", "about": "Part of a network of reactions for the thermal atomic layer deposition of MoSi2 on itself. The slab was cut from the crystal at rev-vdW-DF2's lattice (a = 4.612, c = 6.600 Å), and is 6.8 Å thick, with its lowest 45% of atoms held and Si outermost. In rev-vdW-DF2 it had the lowest surface energy, by only 0.7%, of 24 endings of 6 low-index faces that aren't polar, each in its smallest cell, at chemical potentials midway between those of the film's equilibria with its two neighbouring solids. In rev-vdW-DF2's tests of this slab with Cl, CO and an adatom, a finer k-mesh than the energies' moved an energy of adsorption by up to 0.02 eV (1.5%), a wider cell (where the site was the same) by 0.02 eV (1.3%), and more held layers by 0.03 eV (2.0%), where the percentages are of those energies' mean size. The solid MoSi2 of a cycle's reactions is the usual form, against which this one's static energy is +0.028 eV an atom in rev-vdW-DF2. The film is taken to be this form of the crystal, though it may grow in another, or be amorphous.", "method": "Plane-wave PAW DFT in our DFT code. rev-vdW-DF2 made the structures and vibrations, from starts that learned potentials proposed, and r²SCAN+rVV10, optB88-vdW and RPBE are single points on those structures. optB88-vdW is close kin to rev-vdW-DF2, so their agreement shows little, and RPBE has no dispersion, so it binds large fragments too weakly. A star marks what is adsorbed. Each fragment is alone in its cell on a clean face, where a film that grows is crowded and rough. Energies are electronic, with no zero-point energy unless they say so. The slab is Mo30Si70, with its lowest 45 atoms held, in a cell of 1.78 nm² by 25 Å, with a dipole correction. Its k-mesh is 2×2 shifted for structures and 2×2 shifted for energies, which are extrapolated from a Gaussian smearing of 0.2 eV. Each energy had a search for lower electronic states. rev-vdW-DF2's also tested for a magnet, and the other methods have spin only where it found one. Wavenumbers are with the slab held still, so by the reduced mass the stretch of a bond to one of its atoms is too low, by up to about half where that atom is much the lighter. Reactants and products are each at their lowest found, and apart, from runs that aren't among those timed here. Atoms count as bonded within 1.22 times the sum of their covalent radii plus 0.1 Å, and hollows of different stacking aren't told apart.", "search": "The learned potential PET-MAD began 36 scans and 80 guesses with the bonds half made, and refined the lowest, which it also tried at 24 other places. Another learned potential climbed from 32 copies of the lowest tops. DFT tried 1 of the lowest paths, and a lower one may exist. Moves between sites and conformers are taken to be faster than the step. One calculator jumped between all these structures, which is the likely cause of any warning on its trajectory's energy.", "known_errors": ["Against 15 barriers of small molecules on Ru, Rh, Ir and NiAl, derived from measurements (three are those of functionals that match molecular beams, one of them RPBE), the mean absolute error was 0.41 eV (46% of the mean size) in rev-vdW-DF2, 0.50 (55%) in r²SCAN+rVV10, 0.35 (39%) in optB88-vdW and 0.16 (18%) in RPBE. On average rev-vdW-DF2 put the 7 from the gas 0.56 eV (77%) too low, the 5 splittings on the surface 0.29 eV (31%) too low and the 3 recombinations 0.28 eV (22%) too high. In rev-vdW-DF2, 29 differences between them of over 0.2 eV (0.87 on average) were 58% off, and 86% had the right sign. So rev-vdW-DF2 missed our pass mark (0.2 eV and 25%, with differences under 50% off and 85% right in sign). RPBE met it. Trends between faces are barely tested. No measured case had a halogen, a precursor or a large ligand, or was on Mo or a silicide.", "In all 26 whole reactions that were checked against tabulated enthalpies (of metal halides, carbonyls and RuO₄), all four methods put the way from the gaseous precursor to the film too far uphill, by a mean 1.6 to 1.9 eV a molecule (47% to 57% of the mean size). Their spread doesn't show this error, and how it's shared among the steps is unknown.", "A random 162 steps were searched again on PET-MAD alone, about three times as hard and from another seed. In rev-vdW-DF2 its top was over 0.1 eV lower (about 14% of a typical barrier) in 24, and that much higher in 11. Only 10 of the lower ones were converged saddles that lead to the products, and those were at most 0.5 eV lower.", "As a test of the program alone, VASP made r²SCAN+rVV10 single points on the same structures for 1099 steps of smaller fragments without spin. Its barriers differed from our DFT code's by a mean 0.004 eV (0.6% of their mean size), and by at most 0.03."], "outcome": "The top is a saddle that was converged on DFT's forces, with a negative curvature along its mode. DFT relaxations from its two sides gave the structures before and after it. Those could stop at 0.05 eV/Å, so either may be a shelf and no true minimum.", "top_above_the_reactants_eV": {"rev-vdW-DF2": 0.96, "r²SCAN+rVV10": 1.17, "optB88-vdW": 0.85, "RPBE": 0.14, "range": "1.03 eV, 132% of their mean size (0.32 eV without RPBE)"}, "reaction_energy_eV": {"rev-vdW-DF2": -0.64, "r²SCAN+rVV10": -0.7, "optB88-vdW": -0.6, "RPBE": -1.2, "range": "0.60 eV, 76% of their mean size (0.10 eV without RPBE)", "signs": "agree"}, "rates": {"about": "By transition-state theory, at kT/h over the highest in free energy of the top and the two sides, with no tunnelling, diffusion or count of equivalent paths. Where two fragments meet, a constant is per site, and is to be multiplied by both coverages. The adsorbate's atoms vibrate harmonically on a rigid slab, with imaginary modes and those under 50 cm⁻¹ raised to that, which understates the entropy of what is loosely bound.", "°C": [200, 300, 400], "forward": {"rev-vdW-DF2_zero_point_change_to_the_top_eV": -0.05, "rev-vdW-DF2_prefactor_over_the_top_at_300_°C_per_s": "1.1e+14", "log10_rate_constant_per_s": {"rev-vdW-DF2": [4.2, 6.0, 7.3], "r²SCAN+rVV10": [2.0, 4.1, 5.7], "optB88-vdW": [5.4, 7.0, 8.1], "RPBE": [12.9, 13.1, 13.1], "range": [10.9, 9.0, 7.4], "range_without_RPBE": [3.4, 2.9, 2.4]}}, "backward": {"rev-vdW-DF2_zero_point_change_to_the_top_eV": -0.03, "rev-vdW-DF2_prefactor_over_the_top_at_300_°C_per_s": "1.5e+13", "log10_rate_constant_per_s": {"rev-vdW-DF2": [-3.6, -0.6, 1.5], "r²SCAN+rVV10": [-6.5, -3.1, -0.6], "optB88-vdW": [-2.0, 0.7, 2.6], "RPBE": [-0.9, 1.5, 3.1], "range": [5.6, 4.6, 3.7], "range_without_RPBE": [4.5, 3.8, 3.2]}}}, "in_rev-vdW-DF2": {"apart": {"Mo(CH3C(CH2)(CH3)N)((CH3)3CN)(N(CH3)2)2*": "Mo to 1 Mo and 3 Si; C to 1 Si; H to 1 Mo; N to 1 Mo and 1 Si; N to 1 Si (×2)", "Mo((CH3)3CN)(N(CH3)2)2*": "Mo to 1 Mo and 4 Si; N to 1 Si (×2)", "CH3C(CH2)(CH3)N*": "C to 1 Si; N to 1 Mo and 1 Si"}, "along_the_path": {"before": {"eV_against_the_top_on_the_structures_mesh": -0.68, "parting_Mo1–N14_Å": 2.23, "bonded": "Mo to 1 Mo and 2 Si; C to 1 Si; H to 1 Mo; N to 1 Mo and 1 Si; N to 1 Si"}, "top": {"eV_against_the_top_on_the_structures_mesh": 0.0, "parting_Mo1–N14_Å": 3.88, "bonded": "Mo to 2 Si; C to 1 Si; N to 1 Mo and 1 Si; N to 1 Si"}, "after": {"eV_against_the_top_on_the_structures_mesh": -0.03, "parting_Mo1–N14_Å": 4.24, "bonded": "Mo to 2 Si; C to 1 Si; N to 1 Mo and 1 Si; N to 1 Si"}}, "at_the_top": {"bonds_to_the_slab_Å": {"Mo1–Si(s)": [2.55, 2.65], "C2–Si(s)": [1.94], "N14–Si(s)": [1.75], "N14–Mo(s)": [2.1], "N33–Si(s)": [1.92]}, "own_bonds_Å": {"C2–C5": 1.57, "C5–C6": 1.54, "C5–C10": 1.53, "C5–N14": 1.5, "C15–C19": 1.53, "C19–C20": 1.54, "C19–C24": 1.54, "Mo1–N28": 1.73, "C19–N28": 1.46, "Mo1–N33": 2.16, "C29–N33": 1.48, "N33–C34": 1.48, "Mo1–N42": 1.99, "C38–N42": 1.45, "N42–C43": 1.46}, "bader_charge_e": -1.77, "bader_charges_e": {"Mo1": 1.5, "C2": -0.64, "C5": 0.35, "C6": 0.0, "C10": 0.02, "N14": -1.49, "C15": 0.02, "C19": 0.37, "C20": 0.03, "C24": 0.01, "N28": -0.98, "C29": 0.29, "N33": -1.31, "C34": 0.3, "C38": 0.32, "N42": -1.07, "C43": 0.33}, "work_function_eV": {"clean": 5.08, "with_it": 3.69}, "d_band_centre_of_the_bonded_atoms_when_clean_eV": -0.1, "largest_move_of_a_slab_atom_Å": 0.45, "wavenumbers_cm-1": "29 43 53 63 73 87 94 110 120 129 132 144 168 172 179 188 191 199 215 229 232 248 253 260 275 278 280 286 296 301 309 314 321 329 348 352 365 388 433 440 478 495 497 514 537 565 612 644 681 779 787 871 885 896 899 902 926 933 935 981 1005 1008 1012 1021 1037 1051 1066 1091 1098 1112 1123 1129 1129 1144 1158 1175 1190 1194 1201 1214 1218 1327 1336 1337 1347 1368 1379 1382 1382 1399 1405 1406 1407 1415 1415 1417 1420 1423 1427 1430 1434 1436 1438 1440 1440 1443 1445 1449 1462 2863 2878 2902 2908 2910 2913 2915 2919 2920 2936 2938 2941 2967 2971 2977 2979 2986 2993 2997 3007 3011 3016 3017 3018 3019 3025 3035 3044 3060", "structure_Å": "Mo1 0.00 0.00 2.13; C2 5.74 1.02 1.30; H3 6.48 0.70 2.05; H4 5.76 2.12 1.30; C5 4.32 0.50 1.71; C6 4.51 -0.65 2.71; H7 3.54 -1.10 2.95; H8 5.17 -1.44 2.31; H9 4.98 -0.28 3.64; C10 3.55 1.62 2.42; H11 2.58 1.25 2.77; H12 4.13 1.98 3.28; H13 3.38 2.47 1.74; N14 3.54 -0.03 0.55; C15 -2.02 3.16 3.36; H16 -2.28 3.13 2.29; H17 -2.69 2.48 3.92; H18 -2.19 4.19 3.72; C19 -0.55 2.78 3.57; C20 -0.20 2.75 5.06; H21 0.86 2.51 5.22; H22 -0.40 3.74 5.50; H23 -0.82 2.01 5.59; C24 0.37 3.76 2.82; H25 0.15 3.77 1.75; H26 1.42 3.50 2.97; H27 0.20 4.78 3.21; N28 -0.32 1.44 3.04; C29 -2.00 -2.34 2.45; H30 -1.28 -2.97 1.92; H31 -3.01 -2.74 2.25; H32 -1.81 -2.36 3.53; N33 -1.93 -0.95 1.95; C34 -3.07 -0.16 2.48; H35 -3.05 0.85 2.06; H36 -4.01 -0.65 2.19; H37 -3.00 -0.10 3.58; C38 1.22 -2.70 3.06; H39 0.90 -3.00 2.06; H40 2.29 -2.97 3.18; H41 0.64 -3.29 3.80; N42 1.01 -1.28 3.28; C43 1.36 -0.93 4.65; H44 1.24 0.15 4.83; H45 2.41 -1.20 4.87; H46 0.73 -1.48 5.37; Si(s) -1.53 -0.72 0.09; Si(s) -0.02 1.43 0.02; Si(s) 6.42 0.45 -0.43; Mo(s) 2.36 0.68 -1.05; Si(s) 4.10 -1.58 -0.02"}}, "notes": ["Whatever has over nine atoms other than H is in a wider cell than the rest. Each energy is taken against its own cell's clean slab."], "doubts": ["Some of these results are doubtful; see the notes after them."], "notes_on_the_results": {"doubts": ["On a rigid slab the saddle has no imaginary mode, so its lowest one is left out of the rates."]}, "run_times": ["a search for a fragment's poses with the learned potential PET-MAD (146 atoms): 2,693 s on 16 vCPUs (Intel Xeon).", "a search for a step's saddles with the learned potential PET-MAD (146 atoms): 5,838 s on 16 vCPUs (AMD EPYC).", "rev-vdW-DF2 search for a saddle and its ends in our DFT code, with the learned potential PET-MAD choosing the steps, 2 runs (146 atoms): 700 to 1,606 s each on 16 vCPUs (AMD EPYC, Intel Xeon).", "rev-vdW-DF2 relaxation of a slab in our DFT code (100 atoms): 159 s on 16 vCPUs (Intel Xeon).", "rev-vdW-DF2 single point on a slab in our DFT code, with a search for lower electronic states, 3 runs (100 to 146 atoms): 22 to 263 s each on 16 vCPUs (AMD EPYC).", "r²SCAN+rVV10 single point on a slab in our DFT code, with a search for lower electronic states, 2 runs (100 to 146 atoms): 117 to 151 s each on 16 vCPUs (AMD EPYC).", "optB88-vdW single point on a slab in our DFT code, with a search for lower electronic states, 2 runs (100 to 146 atoms): 34 to 59 s each on 16 vCPUs (AMD EPYC).", "RPBE single point on a slab in our DFT code, with a search for lower electronic states, 2 runs (100 to 146 atoms): 27 to 33 s each on 16 vCPUs (AMD EPYC).", "searches for saddles and their ends with a learned potential, and not DFT (146 atoms): 37 s on one shared H100.", "rev-vdW-DF2 force constants of an adsorbate by finite differences in our DFT code, 8 runs (146 atoms): 872 to 2,246 s each on 16 vCPUs (AMD EPYC, Intel Xeon)."]}